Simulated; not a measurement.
{"formula": "BiCuOTe", "space_group": "P4/nmm", "property": "lattice thermal conductivity", "of": {"temperature_K": 300}, "method": {"name": "the phonons' Boltzmann equation with three-phonon, four-phonon and isotope scattering but none by electrons, and wave-like tunnelling between branches, on forces from r²SCAN", "program": "The DFT code, phono3py 4.13 and FourPhonon 1.3, with our own scripts for the force constants", "known_error": "In our tests near 300 K, some in PBEsol, crystals that were too anharmonic for this method or had imaginary modes came out at 0.3 to 4 times the measured value."}, "notes": ["The crystal is taken as perfectly ordered, and any mixing of its elements on one kind of site, as in a solid solution, would usually lower the conductivity, and greatly if their masses differ widely.", "In r²SCAN the crystal has no gap, or one of under 0.1 eV. Heat that electrons carry, which is most of a good metal's, is left out, and so is their scattering of phonons. In our test, InAs, InSb and black phosphorus, whose calculated gaps are under 0.1 eV, came within 13% of their measured conductivities. Cu, TiC and θ-TaN came within 15% of the lattice's part in published calculations that have that scattering, but W was 4 times as high. Al was about 2 to 3.5 times as high as published even without it. TiN, HfN, TaC and NbC, which were checked for their high values, were 4 to 9 times as high as published lattice parts.", "The supercells' electrons are smeared by 0.2 eV, which weakens any anomaly that comes from the Fermi surface.", "Wavevectors q are in the reciprocal axes of the conventional cell.", "The vibrations are calculated without spin–orbit coupling, which can shift them with such heavy atoms.", "The remaining notes are on the crystal's structure and ground state.", "r²SCAN puts Cu's and Ag's filled d levels too high, so such a compound's gap is typically 0.6 to 1.1 eV too narrow, and can close."], "caution": "Some of these results are doubtful; see the notes after them.", "structure": {"origin_choice": 2, "cell": {"a": 4.026, "c": 9.644}, "sites": [["Bi", "2c", 0.25, 0.25, 0.3741], ["Cu", "2a", 0.75, 0.25, 0], ["O", "2b", 0.75, 0.25, 0.5], ["Te", "2c", 0.25, 0.25, 0.8219]], "relaxed_in": "r²SCAN", "starting_structure": "a calculated one from the Materials Project"}, "values": {"conductivity_W_per_m_K": null}, "ground_state": {"method": "r²SCAN", "program": "dft", "energy_above_hull_meV_per_atom": 24, "magnetic_order": "none"}, "notes_on_the_results": {"notes": ["The conductivity isn't settled, since at 300 K the calculated widths of its phonons are on average 21.0% of their frequencies, counting none as over 100%, and we trust this perturbation theory only up to 8%. Without four-phonon scattering, whose calculated rates are unsure once they are so high, the mean width would be 11.1%. The fitted force constants give no imaginary phonon.", "The solution itself came to 0.53 W/(m K), as a mean over directions. That and the figures below may be far off, and count as no values. In our tests, crystals that were too anharmonic mostly came out at 0.4 to 0.9 times their measured conductivities, but CuI at 4 times. The force constants were fitted to the forces in 90 randomly displaced supercells, without the long-range forces of Born charges, which need a gap.", "By direction, the solution came to 0.67 W/(m K) in the plane of a and b, and 0.27 along c.", "The heat capacity is 2.00 MJ/(m³ K). In displacements as large as classical thermal motion's, the cubic forces are 23% of the harmonic ones. The strongest bonds set that figure, which says little of a loosely held atom. Over all the modes, most of which carry little heat, the phonons' widths are on average 21.0% of their frequencies, and would be 11.1% without four-phonon scattering. Four-phonon collisions make 33% of the scattering of those that carry the heat.", "Half of the heat is carried by phonons below 65 cm⁻¹, and nine tenths below 305, in a spectrum that reaches 398 and whose widest gap runs from 157 to 202. Half is carried by free paths of over 0.72 nm, in modes that hold 8.8% of the heat capacity. Half is carried by phonons that are faster than 1.8 km/s, and half by those that live longer than 0.58 ps. These medians follow whichever modes still carry the heat, so more scattering can raise them. Those figures are of the mean over directions. In the worst one, half of the heat is carried by modes that hold 0.05% of the heat capacity, and the carriers' velocities have a median component that way of 1.7 km/s, and their lifetimes a median of 5.5 ps. In the best, those are 4.8%, 1.4 km/s and 0.51 ps.", "By frequency, in steps of 50 cm⁻¹ from zero, the shares of the heat are 40, 20, 10, 0, 8, 10 and 8%, with 3% above 350. By branch, counted from the lowest at each wavevector, the first 6 carry 6, 16, 15, 3, 2 and 3%, and the other 18 together 54%.", "These are the 8 modes with the largest shares of the heat on this mesh of 1,125 wavevectors, each with its number of equivalent wavevectors, its frequency, speed and lifetime, and their joint share: branch 3 at q = (1/15, 0, 0), ×4, 21 cm⁻¹, 3.6 km/s, 8.0 ps, 4.8%; branch 3 at q = (0, 0, 1/5), ×2, 23 cm⁻¹, 3.2 km/s, 14 ps, 4.6%; branch 2 at q = (1/15, 0, 1/5), ×8, 16 cm⁻¹, 1.7 km/s, 8.5 ps, 2.4%; branch 2 at q = (1/15, 0, 0), ×4, 11 cm⁻¹, 1.8 km/s, 15 ps, 2.3%; branch 2 at q = (1/15, 1/15, 0), ×4, 15 cm⁻¹, 1.7 km/s, 19 ps, 2.3%; branch 2 at q = (1/15, 1/15, 1/5), ×8, 17 cm⁻¹, 1.7 km/s, 5.6 ps, 1.4%; branch 3 at q = (1/15, 0, 1/5), ×8, 25 cm⁻¹, 2.1 km/s, 2.0 ps, 0.8%; branch 3 at q = (2/15, 1/15, 2/5), ×16, 39 cm⁻¹, 2.0 km/s, 1.6 ps, 0.8%. The modes nearest Γ also stand for the longer waves that the mesh misses, so their shares, and those of the lowest frequencies, depend on the mesh. The four-phonon rates are sampled at random, so the lifetime and share of a mode that is scattered mostly that way can be far off.", "It would be 58% higher without four-phonon scattering, the same with one isotope of each element, and 1% lower by relaxation times, which treat every collision as resisting the flow. Tunnelling between modes gives 37% of it, or 0.20 W/(m K), which is left out of the shares of the heat above. Our own correction for the longest sound waves, which phono3py's mesh samples poorly, gives 5% of the conductivity. In grains of 100 nm, whose walls scatter every phonon, it is 0.51 W/(m K), or 96% as much. Of the heat in those grains, tunnelling aside, half is carried below 69 cm⁻¹ and nine tenths below 309, and the lowest three branches carry 33%. With the bulk crystal's tunnelling, the conductivity within such a grain is 0.65 W/(m K) along a, 0.65 along b and 0.25 along c. Tunnelling isn't calculated again for the mean values without four-phonon scattering, with one isotope of each element and in grains, but is held at 0.20 W/(m K).", "By the fitted force constants, the lowest optical mode at Γ is 34 cm⁻¹, moving the atoms mostly perpendicular to c, with 48% of its kinetic energy on Bi, 36% on Te and 16% on Cu; and the lowest mode of the waves that double the cell, at Z, is 12 cm⁻¹, moving the atoms mostly perpendicular to c, with 94% of its kinetic energy on Bi. Under 40 cm⁻¹ the fit can be off by tens of cm⁻¹, and can hide a weak instability.", "At 300 K its phonons are strongly damped. Heat then also shifts their frequencies, which is left out, and can change the value by a third or more.", "In its harmonic spectrum, by frozen waves, a mode at Γ or on the zone's boundary is too soft, beside the calculation's noise, to be sure of its frequency or that it's real."]}, "run_times": {"this_property": ["Drawing of randomly displaced supercells: 2 s on 4 vCPUs (AMD EPYC).", "r²SCAN single point, 94 runs: from 12 s (24 atoms, 45 k-points) to 81 s (40 atoms, 4×4×4 k-mesh) on 16 vCPUs (AMD EPYC), summing to 49 min.", "phono3py and FourPhonon, phonon Boltzmann transport with three-phonon scattering and randomly sampled four-phonon processes, after a fit of force constants to given forces (8 atoms, 1,125 three-phonon q-points): 2.1 min on 16 vCPUs (AMD EPYC).", "Together these used 14 vCPU-hours."]}}